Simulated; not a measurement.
{"formula": "Ca2CuRuO6", "space_group": "P2_1/c", "property": "relaxed structure and formation energy", "method": {"name": "r²SCAN", "program": "dft", "known_error": "On oxides and halides in our tests, it missed measured formation enthalpies by 0.07 eV per atom and volumes by 1% on average. Its competing phases and elements may have used any of our builds. Put on one zero, their energies agreed within 0.13 meV per atom in nine of ten, but about one magnetic run in fifty ended in another state."}, "notes": ["A learned potential took the relaxation's first steps, and DFT finished it. No distortion of lower symmetry was looked for, except any that an order of spins or orbitals brings, so the crystal may be unstable against one.", "The hull is built from a list of measured and predicted phases of these elements, in the same method. Most of those were relaxed by a learned potential and then loosely by DFT, which in a few left the potential's cell as it was.", "In our tests the cohesive energies of 22 transition metals missed by 0.4 eV per atom on average, and a compound carries its elements' errors in proportion.", "A label such as O1 counts that element's sites, in the structure's order.", "The formation energy is relative to fcc Ca, fcc Cu, hcp Ru and O₂ molecules.", "Our list of phases has no other structure of this formula, so none was compared.", "r²SCAN binds monovalent Cu in oxides too weakly against divalent Cu and the metal, by about 0.1 eV for each Cu atom in our test against measurement. So it makes Cu₂O unstable against CuO and Cu, though the real one is stable.", "The calculation leaves out spin–orbit coupling, which is strong on Ru, and can change or remove the moments, and with them the order and any gap.", "r²SCAN can choose the wrong magnetic order, or give one to a crystal that really has none."], "caution": "Some of these results are doubtful; see the notes after them.", "values": {"formation_energy_eV_per_atom": -1.925, "energy_above_hull_meV_per_atom": 31, "cohesive_energy_eV_per_atom": 5.07, "band_gap_eV": 0.21, "gap_is_direct": false, "least_direct_gap_eV": 0.37, "density_g_per_cm3": 5.11, "volume_Å3_per_atom": 11.08, "magnetic_order": "ferrimagnetic", "kind_of_order_is_decided_in_this_method": true, "net_moment_μB_per_formula_unit": 1.0, "dimensions_of_bonding": 3, "is_polar": false, "nearest_neighbours_Å": {"Ru–O": 1.94, "Cu–O": 1.99, "Ca–O": 2.29}, "neighbours": {"Ca": "8 O at 2.29 to 2.66 Å [1 more O at 3.11 Å]", "Cu": "6 O (2 at 1.99, 2 at 2.02 and 2 at 2.03 Å) [CuO₆ octahedron]", "Ru": "6 O (4 at 1.94 and 2 at 1.95 Å) [RuO₆ octahedron]", "O1": "1 Ru at 1.95 Å, 1 Cu at 2.02 Å (Ru–O–Cu 150°) and 3 Ca (1 at 2.32, 1 at 2.54 and 1 at 2.63 Å)", "O2": "1 Ru at 1.94 Å, 1 Cu at 2.03 Å (Ru–O–Cu 149°) and 3 Ca (1 at 2.33, 1 at 2.52 and 1 at 2.66 Å)", "O3": "1 Ru at 1.94 Å, 1 Cu at 1.99 Å (Ru–O–Cu 150°) and 2 Ca at 2.29 and 2.35 Å"}, "shortest_distances_of_other_pairs_Å": {"Ca–Cu": 3.07, "Ca–Ru": 3.09, "Ca–Ca": 3.72, "Cu–Ru": 3.79}, "lowest_mixture_of_other_formulas": [{"formula": "Ca4Ru2O9", "space_group": "P2_1/c", "share_of_atoms": 0.375, "formation_energy_eV_per_atom": -2.36, "structure_is_by_analogy": true}, {"formula": "CaCu2O4", "space_group": "I4_1/a", "share_of_atoms": 0.35, "formation_energy_eV_per_atom": -1.502, "structure_is_from": "the Materials Project"}, {"formula": "Ca2Ru2O7", "space_group": "Ima2", "share_of_atoms": 0.275, "formation_energy_eV_per_atom": -1.983, "structure_is_by_analogy": true}], "energy_above_that_mixture_meV_per_atom": 31}, "structure": {"cell": {"a": 5.322, "b": 5.499, "c": 9.24, "beta": 124.95}, "sites": [["Ca", "4e", 0.2343, 0.0587, 0.7486], ["Cu", "2a", 0, 0, 0], ["Ru", "2d", 0.5, 0, 0.5], ["O", "4e", 0.1582, 0.1977, 0.454], ["O", "4e", 0.2573, 0.7086, 0.451], ["O", "4e", 0.3454, 0.026, 0.2532]], "relaxed_in": "r²SCAN", "before_relaxation": {"source": "a calculated one from the Alexandria database", "space_group": "P2_1/c", "cell": {"a": 5.401, "b": 5.647, "c": 9.296, "beta": 125.24}, "sites": [["Ca", "4e", 0.2329, 0.0646, 0.7482], ["Cu", "2a", 0, 0, 0], ["Ru", "2d", 0.5, 0, 0.5], ["O", "4e", 0.1564, 0.1907, 0.4518], ["O", "4e", 0.2611, 0.7112, 0.4467], ["O", "4e", 0.3512, 0.031, 0.2524]]}}, "notes_on_the_results": {"notes": ["Through its 8 O, Ca shares faces with 1 Cu and 1 Ru, edges with 4 Ca, 2 Cu and 2 Ru, and corners with 6 Ca, 1 Cu and 1 Ru. Through its 6 O, Cu shares faces with 2 Ca, edges with 4 Ca, and corners with 2 Ca and 6 Ru. Through its 6 O, Ru shares faces with 2 Ca, edges with 4 Ca, and corners with 2 Ca and 6 Cu.", "The band gap is indirect, from the zone-boundary point k = (0.5, 0, 0) to Γ. Both edges of the gap belong to the majority spin. The least direct gap within one spin lies at Γ. Here k is in the reciprocal axes of the conventional cell.", "Without a U, the gap in r²SCAN of a compound with moments on an open d shell can be several times too narrow."]}, "run_times": {"relaxation_and_ground_state": ["The learned potential PET-MAD, first guess at the structure, which DFT may not use (20 atoms): 14 s on 4 vCPUs (AMD EPYC).", "r²SCAN single point, 2 runs (20 atoms): 19 s (108 k-points, light settings) and 26 s (48 k-points, spin-polarised) on 4 vCPUs (AMD EPYC).", "r²SCAN single point, 25 runs (spin-polarised): from 11 s (20 atoms, 108 k-points, light settings) to 77 s (40 atoms, 54 k-points, light settings) on 16 vCPUs, summing to 11 min.", "r²SCAN relaxation, 6 runs (spin-polarised): from 20 s (20 atoms, 90 k-points, 5 steps) to 1.8 min (40 atoms, 45 k-points, 6 steps) on 16 vCPUs (AMD EPYC), summing to 6.0 min.", "r²SCAN single point with band energies, 3 runs (20 atoms, 200 k-points, spin-polarised): from 18 s (bands at 9 k-points) to 32 s (bands at 181 k-points) on 16 vCPUs (AMD EPYC), summing to 71 s.", "Together these used 5.0 vCPU-hours."]}}